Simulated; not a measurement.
{"formula": "CaFePN", "space_group": "P4/nmm", "property": "magnetic ground state among collinear orders", "method": {"name": "r²SCAN", "program": "dft", "known_error": "On metals of V to Ni other than oxides and halides in our tests, it told rightly whether a magnet has a net moment or is an antiferromagnet in 82 of 96, made strong magnets' net moments 14% too large on average, and gave moments to 13 of 22 that have no magnetic order. Its competing phases and elements may have used any of our builds. Put on one zero, their energies agreed within 0.13 meV per atom in nine of ten, but about one magnetic run in fifty ended in another state."}, "notes": ["The moments are spins alone, and a site's is that within a sphere whose radius is about 0.4 of its atom's shortest bond.", "Moments that are too large can reverse the polarisation's sign, as they do in iron.", "In our tests r²SCAN made most magnetic metals' net moments too large, a few by over half. A weak moment can be several times too large, and even a large one may not be real.", "In square sheets of Fe in tetrahedra, r²SCAN gives moments that are too large, and often a gap. Real crystals with such sheets are mostly metals, with smaller moments or, as in FeSe and LiFeAs, no magnetic order."], "caution": "Some of these results are doubtful; see the notes after them.", "values": {"magnetic_order": "ferromagnetic", "kind_of_order_is_decided_in_this_method": false, "net_moment_μB_per_formula_unit": 1.44, "magnetisation_T": 0.31, "site_moments_μB": {"Fe": 1.55, "N": -0.03}, "spin_polarisation_at_fermi_level_percent": -55, "list_of_orders": [{"order": "parallel spins", "energy_meV_per_magnetic_atom": 0}, {"order": "spins opposed in none of the Fe–Fe pairs at 2.55 Å and all at 8.29 Å", "energy_meV_per_magnetic_atom": 1.3}, {"order": "spins opposed in 1/4 of the Fe–Fe pairs at 2.55 Å and all at 8.29 Å", "energy_meV_per_magnetic_atom": 70}, {"order": "spins opposed in 1/4 of the Fe–Fe pairs at 2.55 Å and none at 8.29 Å", "energy_meV_per_magnetic_atom": 71}, {"order": "spins opposed in all of the Fe–Fe pairs at 2.55 Å and none at 8.29 Å", "energy_meV_per_magnetic_atom": 82}]}, "structure": {"origin_choice": 2, "cell": {"a": 3.599, "c": 8.303}, "sites": [["Ca", "2c", 0.25, 0.25, 0.3544], ["Fe", "2a", 0.75, 0.25, 0], ["P", "2c", 0.25, 0.25, 0.8393], ["N", "2c", 0.25, 0.25, 0.6414]], "relaxed_in": "r²SCAN", "starting_structure": "a guess, made by putting other elements into another crystal's structure, and relaxing or resizing it with learned potentials"}, "ground_state": {"method": "r²SCAN", "program": "dft", "energy_above_hull_meV_per_atom": 0}, "notes_on_the_results": {"notes": ["By their coarse meshes of k-points, the list's energies can be several meV off.", "The polarisation is averaged over about 0.1 eV, and is negative since it favours the minority spin.", "The magnetic order is undecided, since the lowest states are too close to rank with confidence. The values are for one of them.", "This is the lowest state found from 17 collinear starts. The list's distances and energies, per Fe, are from rougher runs with fewer k-points, on the structure relaxed from parallel spins. The list leaves out further states, from +84 up."]}}